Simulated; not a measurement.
{"formula": "Ti4O7", "space_group": "P1", "property": "a calculation that gave no result", "of": {"calculation": "the vibrations' shifts with pressure"}, "method": {"name": "the vibrations' shifts with pressure, for the crystal as relaxed in r²SCAN+U (U = 1.4 eV on Ti)", "program": "dft"}, "notes": ["The remaining notes are on the crystal's structure and ground state.", "r²SCAN+U can choose the wrong magnetic order, or give one to a crystal that really has none.", "A U can give moments to a compound with one d electron that really has none, as it does the metal SrVO₃, and VO₂, whose ions really pair.", "With a U, an order of the d orbitals can distort a crystal far more than it really does."], "caution": "The crystal's structure or ground state is in some doubt; see the notes after the results.", "structure": {"cell": {"a": 5.651, "b": 6.948, "c": 7.137, "alpha": 63.93, "beta": 71.26, "gamma": 75.49}, "sites": [["Ti", "1a", 0, 0, 0], ["Ti", "1a", 0.0019, 0.9983, 0.5056], ["Ti", "1a", 0.0876, 0.5311, 0.334], ["Ti", "1a", 0.1042, 0.5248, 0.8341], ["Ti", "1a", 0.4652, 0.7335, 0.351], ["Ti", "1a", 0.4862, 0.7198, 0.8498], ["Ti", "1a", 0.5522, 0.2503, 0.691], ["Ti", "1a", 0.5695, 0.2664, 0.1851], ["O", "1a", 0.0874, 0.6773, 0.0304], ["O", "1a", 0.1194, 0.8453, 0.2877], ["O", "1a", 0.1999, 0.2548, 0.3262], ["O", "1a", 0.2588, 0.4584, 0.567], ["O", "1a", 0.3143, 0.7944, 0.608], ["O", "1a", 0.372, 0.0201, 0.852], ["O", "1a", 0.4607, 0.402, 0.8905], ["O", "1a", 0.4905, 0.5708, 0.1686], ["O", "1a", 0.6283, 0.9742, 0.1854], ["O", "1a", 0.6701, 0.1694, 0.4395], ["O", "1a", 0.7458, 0.5342, 0.4554], ["O", "1a", 0.826, 0.7398, 0.7141], ["O", "1a", 0.8761, 0.1113, 0.7449], ["O", "1a", 0.9117, 0.2972, 0.0151]], "relaxed_in": "r²SCAN+U (U = 1.4 eV on Ti)", "starting_structure": "a measured one from the Crystallography Open Database"}, "ground_state": {"method": "r²SCAN+U", "program": "dft", "energy_above_hull_meV_per_atom": 4, "magnetic_order": "antiferromagnetic"}, "notes_on_the_results": {"notes": ["It was stopped before it finished.", "The remaining notes are on the crystal's structure and ground state.", "The crystal's relaxation began in space group P-1 with 22 atoms in the primitive cell, and didn't keep that symmetry.", "Learned potentials relaxed some other structures of this formula and put them higher, and DFT didn't calculate them, so one may still be lower."]}, "run_times": {"this_calculation": ["r²SCAN+U relaxation in a fixed cell, 9 runs (44 atoms, 96 k-points, spin-polarised): from 11 min (5 steps) to 32 min (7 steps) on 16 vCPUs (Intel Xeon), summing to 2.9 h.", "r²SCAN+U finite-difference Γ-point phonons with their ground state (44 atoms, 96 k-points, spin-polarised): 6.2 h on 16 vCPUs (Intel Xeon).", "r²SCAN+U finite-difference Γ-point phonons with their ground state, unfinished (44 atoms, 96 k-points, spin-polarised): 15 h on 16 vCPUs (Intel Xeon).", "Together these used 385 vCPU-hours."]}}